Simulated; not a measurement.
{"formula": "LiCdP", "space_group": "F-43m", "property": "the gap and the moments in HISS, a hybrid with two range separations", "method": {"name": "a middle-range hybrid, starting from the crystal as relaxed in r²SCAN", "program": "dft", "run_in": "HISS", "in_general": "HISS has exact exchange only at middle range (Lucero et al., 2012). Spin–orbit coupling and zero-point motion are left out. Allowing for those, in our tests it usually beat HSE06 in main-group semiconductors above 1.5 eV (tetrahedral ones mostly within 0.3), copper and silver halides, and wide-gap ionic crystals, though there it stays too narrow. Narrower gaps were too wide, and transition-metal oxides' by up to 3 eV. The DFT code gives the levels and the moments, and our own scripts find the band edges among them.", "caveats": ["The authors of HISS fitted its three parameters partly to the band gaps of a small set of solids, and this crystal may have been among them."]}, "notes": ["The DFT code calculated the crystal as relaxed in r²SCAN, with no atom moved, in HISS, which has exact exchange only at middle range, on PBE: at most 36%, where two electrons are 0.8 Å apart, and none where they meet or are far apart."], "structure": {"cell": {"a": 6.092}, "sites": [["Li", "4a", 0, 0, 0], ["Cd", "4b", 0.5, 0.5, 0.5], ["P", "4c", 0.25, 0.25, 0.25]], "relaxed_in": "r²SCAN", "starting_structure": "a calculated one from the Open Quantum Materials Database"}, "values": {"band_gap_by_HISS_in_eV": 1.79, "excess_of_the_least_direct_gap_over_the_band_gap_by_HISS_in_eV": 0}, "notes_on_the_results": {"notes": ["Band gap (HISS): 1.79 eV, direct, at Γ. r²SCAN's own gap is 1.11 eV, and direct."]}, "run_times": {"this_calculation": ["HISS single point with band energies (3 atoms, 7×7×7 k-mesh, bands at 2 k-points): 16 s on 16 vCPUs (Intel Xeon)."]}}